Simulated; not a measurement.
{"formula": "Mg2PSe", "space_group": "R3m", "property": "band gap", "method": {"name": "HSE06, without phonons or spin–orbit coupling, but for the values that name the coupling", "program": "dft", "known_error": "In our tests on 150 semiconductors to which it gave 1 to 4 eV, HSE06 missed the measured gap by 0.3 eV on average, and was up to about 1 eV too narrow in ionic ones."}, "notes": ["Coordinates of k are in the reciprocal axes of the conventional cell."], "values": {"band_gap_eV": 1.13, "gap_type": "direct", "valence_top_at": "zone-boundary point k = (0, 0, 1.5)", "conduction_bottom_at": "zone-boundary point k = (0, 0, 1.5)", "least_direct_gap_eV": 1.13, "band_gap_with_spin_orbit_eV": 1.11}, "structure": {"cell": {"a": 3.98, "c": 34.365}, "sites": [["Mg", "3a", 0, 0, 0], ["Mg", "3a", 0, 0, 0.0933], ["Mg", "3a", 0, 0, 0.2423], ["Mg", "3a", 0, 0, 0.501], ["P", "3a", 0, 0, 0.8], ["P", "3a", 0, 0, 0.8686], ["Se", "3a", 0, 0, 0.3796], ["Se", "3a", 0, 0, 0.6218]], "relaxed_in": "r²SCAN", "starting_structure": "a calculated one from the Alexandria database"}, "ground_state": {"method": "r²SCAN", "program": "dft", "energy_above_hull_meV_per_atom": 93, "band_gap_eV": 0.84, "magnetic_order": "none"}, "notes_on_the_results": {"notes": ["The gap with spin–orbit coupling is HSE06's, less the 0.02 eV that the coupling takes from the gap in r²SCAN on this structure."]}, "run_times": {"this_property": ["HSE06 single point with band energies (8 atoms, 98 k-points, bands at 2 k-points): 23 s on 16 vCPUs (AMD EPYC).", "r²SCAN+SOC single point with band energies (8 atoms, 98 k-points, with a search for the band edges over many further k-points): 14 s on 16 vCPUs (AMD EPYC).", "Together these used 9.9 vCPU-minutes.", "Of these, the runs added for a study of the band edges with spin–orbit coupling (methods run: r²SCAN+SOC) used 3.7 vCPU-minutes.", "A calculation may also rest on runs that weren't added for it."]}}